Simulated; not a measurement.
{"formula": "Sr3W2O9", "space_group": "C2/c", "property": "barrier to an ion's migration", "of": {"ion": "Sr", "charge": 2, "mechanism": "vacancy", "path": "the easiest"}, "method": {"name": "r²SCAN in a supercell, on paths from nudged elastic bands in the learned potential PET-MAD", "program": "The DFT code, with UPET 0.3.1 and ASE 3.30 for the paths", "known_error": "For doubly charged ions in crystals without moments we have compared only four barriers with measurements, which plain r²SCAN missed by 0.1 to 0.3 eV, three of them too low."}, "notes": ["The barrier is the least energy, above the lowest form of one isolated vacancy, at which the hops that were found join into an endless path. The energy to make the vacancy, its binding to other defects, and zero-point motion are left out.", "The supercell has 84 atoms and repeats every 9.7 Å, with the crystal's lattice held. The vacancy is made by removing Sr²⁺, against a uniform background charge, so no polaron goes with it.", "The potential's own figures come from structures that the learned potential PET-MAD relaxed and DFT didn't. The potential was trained on r²SCAN, and has no notion of charge.", "Within one search, any second potential only recalculates the energies, with no atom moved, and its figures aren't given here.", "An element's sites are numbered in the order in which the structure lists them.", "The search follows a limited number of forms and hops, and can miss a lower path.", "Fixed settings of the search for hops, unless a run says otherwise: BFGS relaxes the defect's forms to 0.015 eV/Å or for 150 steps, whichever comes first. Each hop is first relaxed halfway along, in up to 5 of the roomiest ways past the atoms in between. Only hops that may bear on a barrier, and a few more, get a band, by one of those ways. Another way gets one only if its middle lies below that band's top, so a lower way can be missed. A band starts with 5 to 9 images between its ends, and has springs of 1 eV/Å² and the improved tangent. FIRE moves it to 0.3 eV/Å or for 25 steps, and then, with its top image climbing and looser limits for the others, to 0.04 eV/Å or for 80 steps. A band that passes a resting place is split there. A top image that hasn't settled is then moved on its own, by BFGS. A hop is given up if its ends relax to other places, if over 0.12 eV/Å is left on its top image, or if an atom jumps over 2.2 Å between images. In a larger cell BFGS relaxes each form and saddle to 0.01 eV/Å or for 110 steps, with a saddle kept from moving along its band. Any band still running 120 minutes into the search is stopped, and so is any relaxation at 180 minutes.", "Fixed settings of DFT's correction of a hop: it takes up to 10 quasi-Newton steps, which start from the potential's force constants and move no atom over 0.2 Å. They end once the next is predicted to change the energy by under 0.02 eV, or 0.06 after the last that is allowed, and that change is added. A saddle whose first forces reach 0.15 eV/Å (rms) is also tested by a step off it, if any step is left.", "The values leave out spin–orbit coupling.", "The remaining notes are on the crystal's structure and ground state.", "The measured crystal that matches it was made under high pressure, and may be only metastable at normal pressure.", "In a wide-gap oxide of Ti, V, Nb, Ta, Mo or W, the gap in r²SCAN is typically 0 to 15% below the measured edge of absorption, by our tests."], "caution": "Some of these results are doubtful; see the notes after them.", "values": {"barrier_eV": 1.04, "path_crosses_the_crystal": "along ⟨110⟩, or along a like direction in a separate row", "hops_calculated_in_DFT": [{"between": "Sr2 and Sr2", "length_Å": 3.64, "saddle_above_the_lowest_form_eV": 0.97}, {"between": "Sr2 and Sr2", "length_Å": 3.65, "saddle_above_the_lowest_form_eV": 1.04}, {"between": "Sr2 and Sr2", "length_Å": 3.62, "saddle_above_the_lowest_form_eV": 1.26}], "neighbours_of_the_moving_ion": {"at_the_limiting_saddle": "4 O at 2.35 Å, 6 more O at 3.05 to 3.48 Å and 4 W at 3.50 to 3.71 Å", "nearest_other_atom_there": "O at 3.59 Å", "nearest_O_there_had_they_not_moved": "1.86 to 2.22 Å", "nearest_O_when_it_is_on_its_lattice_site": "9 at 2.58 to 3.01 Å"}, "by_the_learned_potential_alone": {"barrier_without_size_correction_eV": null, "energies_along_the_limiting_hop_without_size_correction_eV": [0.0, 0.09, 0.25, 0.99, 0.25, 0.1, 0.0], "limiting_hop_bows_by_Å": 0.0}}, "structure": {"cell": {"a": 9.666, "b": 5.585, "c": 13.778, "beta": 103.15}, "sites": [["Sr", "4e", 0, 0.2405, 0.25], ["Sr", "8f", 0.1036, 0.2517, 0.5629], ["W", "8f", 0.1988, 0.259, 0.844], ["O", "4e", 0, 0.7472, 0.25], ["O", "8f", 0.1163, 0.2061, 0.0906], ["O", "8f", 0.1202, 0.4829, 0.9124], ["O", "8f", 0.158, 0.0075, 0.4061], ["O", "8f", 0.2441, 0.4295, 0.2614]], "relaxed_in": "r²SCAN", "starting_structure": "a measured one from the Crystallography Open Database"}, "ground_state": {"method": "r²SCAN", "program": "dft", "energy_above_hull_meV_per_atom": 17, "magnetic_order": "none"}, "notes_on_the_results": {"notes": ["As the potential relaxes it in this supercell, without DFT, the vacancy is lowest at Sr2. It is 0.81 eV higher at Sr1.", "The barrier isn't corrected for the strain between the defect and its periodic copies, which is often worth 0.1 eV. The potential's correction, from a cell of 252 atoms (15.9 Å), wasn't applied, since its energies shift there against each other by up to 0.39 eV, which is more than strain would explain, so the cell's size may matter more than usual. By a sum over point charges, the charge's interaction with its copies makes the barrier too high by about 0.8 eV divided by the static permittivity, which wasn't calculated.", "On the potential's vacancy and saddle, r²SCAN found forces of 0.16 eV/Å (rms). Relaxing them in r²SCAN moved atoms by up to 0.12 Å. That took 1 step for the vacancy and 1 step for the saddle.", "Of 12 candidate hops, the potential has a finished band for 7. With no correction for the cell's size, it has the limiting hop's top at 0.99 eV. The lowest hops that this calculation left to the potential are one from Sr2 to Sr1, of 4.11 Å, with its top at 3.43 eV; one from Sr2 to Sr1, of 4.05 Å, at 3.69 eV; one from Sr2 to Sr1, of 4.20 Å, at 4.41 eV.", "Joining hops into one network in all three directions takes 3.59 eV, by a calculation that rests partly on structures which only the potential relaxed.", "The potential's own barrier has no value, since the top of a hop that may decide the barrier changes from 0.99 to 1.18 eV between supercells of 84 and 252 atoms. Taken as they stand, its energies give 0.99 eV in this supercell."]}, "run_times": {"this_property": ["The learned potential PET-MAD, relaxations and nudged elastic bands for a vacancy's hops, then single points of the smaller cell in PET-OMat (83 atoms, at least 7 paths, minima and saddles relaxed again with 251 atoms): 16 min on 16 vCPUs (AMD EPYC).", "The learned potential PET-MAD, finite-difference Hessian to precondition DFT's steps, 4 runs (83 atoms): 1.7 to 2.7 min each on 4 vCPUs (AMD EPYC), summing to 9.4 min.", "r²SCAN single point, 9 runs (83 atoms, 1 k-point, charged cell): 25 to 34 s each on 4 vCPUs (AMD EPYC), summing to 4.6 min.", "Together these used 5.1 vCPU-hours."]}}